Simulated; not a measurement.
{"formula": "BaLaPd4In2", "space_group": "P-6m2", "property": "optical response and colour of a metal", "method": {"name": "r²SCAN", "program": "dft", "known_error": "In our tests on 21 metals, its reflectance near 633 nm missed the measured one by 4 percentage points in the median, but by 19 to 28 in copper, TiN and AuAl₂, and in an earlier test by 38 in VN."}, "notes": ["The spectrum is that of independent particles, without local fields or spin–orbit coupling. The free electrons' damping isn't calculated, but taken as 0.1 eV. The transitions between bands are smeared by 0.1 eV, and their lifetimes, which would smooth peaks and dips, are left out.", "A reflectance is a flat surface's at normal incidence, and the colour is that of its mirror reflection in daylight. They and ε are means over polarisations. The film is free-standing and has that mean ε, and the sunlight is AM1.5G. The sphere is far smaller than the wavelength, and a value for a range is a mean over photon energy. The dip is the lowest clear local minimum from 390 to 750 nm, and its place is only rough.", "r²SCAN misplaces the f levels of La, so the transitions from or to them are unreliable.", "The lowest plasmon is taken as the first energy at which ε₁ rises through zero with an ε₂ under 2, or under 5 if that zero is sharp. The strongest peak of energy loss can lie far higher. Over 8 eV ε₁ often grazes zero, so the plasmon can be many eV wide, and another zero could have counted. Its energy hasn't been tested against measurement."], "values": {"unscreened_plasma_energy_of_free_electrons_eV": 4.54, "least_unscreened_plasma_energy_over_polarisations_eV": 2.6, "polarisation_of_plasmon_and_onset": "across c", "lowest_plasmon_eV": 9.63, "interband_onset_eV": null, "reflectance_percent": {"450 nm": 38, "550 nm": 41, "633 nm": 51, "650 nm": 56}, "permittivity_at_633_nm": {"ε1": -1.6, "ε2": 7.7}, "dip_in_reflectance": {"wavelength_nm": 470, "reflectance_percent": 38}, "interband_ε2": {"0.5 eV": 87, "0.75 eV": 37, "1 eV": 15, "1.25 eV": 11, "1.5 eV": 8.7, "2 eV": 7.7, "3 eV": 8.6, "5 eV": 5.7}, "plasmonic_quality_−ε1/ε2_at_633_nm": 0.21, "colour_CIELAB": {"L*": 71, "a*": 3, "b*": 4, "C*": 5}, "sunlight_absorbed_by_an_opaque_piece_percent": 40, "daylight_through_a_10_nm_film_percent": 44, "width_of_hyperbolic_range_eV": 0.0, "absorption_of_a_small_sphere_in_water_um2_per_um3": {"400 to 700 nm": 27, "700 to 1350 nm": 6.0}, "mean_interband_ε2_from_800_to_2500_nm": 26}, "structure": {"cell": {"a": 4.656, "c": 10.208}, "sites": [["Ba", "1a", 0, 0, 0], ["La", "1d", "1/3", "2/3", 0.5], ["Pd", "2g", 0, 0, 0.3342], ["Pd", "2h", "1/3", "2/3", 0.2136], ["In", "2i", "2/3", "1/3", 0.2653]], "relaxed_in": "r²SCAN", "starting_structure": "a calculated one from the Open Quantum Materials Database"}, "ground_state": {"method": "r²SCAN", "program": "dft", "energy_above_hull_meV_per_atom": 14, "magnetic_order": "none"}, "notes_on_the_results": {"notes": ["The free electrons' plasma energy is 4.54 eV (5.2 across c and 2.6 along c). The plasmon is given for light polarised across c, where the crystal conducts best. That polarisation's ε₁ first rises through zero at 2.17 eV, but with an ε₂ of 6.6 that is too damped to count as a plasmon. The lowest zero that is sharp, or has little loss, is the plasmon at 9.63 eV.", "For light polarised across c, the ε₂ of the transitions between bands is already over 1 at 0.3 eV, the lowest energy that is looked at, so no onset is given. A clear window, in which it stays under 1 just above the plasmon, is looked for only where the plasmon lies under 5 eV.", "At 633 nm, by axis, ε is −3.9 + 4.7i across c and 2.9 + 14i along c. Depending on the polarisation, it reflects 54% across c and 44% along c, a contrast of 10 points.", "Between 0.5 and 5 eV, a small sphere of it in water absorbs with its most prominent peak at 1.97 eV, where its cross-section for each volume is 34 μm² per μm³ and ε is −3.6 + 4.7i for the polarisation that absorbs most. By 5 eV that cross-section has risen further, to 72. The sphere's plasmon needs ε₁ near −3.5 and a small ε₂.", "From 5.92 eV to 7.19 eV, ε₁ is negative for one polarisation and positive for another, and that is the widest of several such stretches. But to count as hyperbolic it has to be larger in size than ε₂ in both, and no such range is 0.05 eV wide. Within that stretch it comes nearest at 6.27 eV, where ε is −1.0 + 3.2i across c and 1.3 + 3.8i along c."]}, "run_times": {"this_property": ["r²SCAN single point with independent-particle optics (8 atoms, 500 k-points, 152 bands, k·p interpolation between the k-points): 1.9 min on 4 vCPUs (AMD EPYC)."]}}